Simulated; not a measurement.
{"formula": "LaRuGa6", "space_group": "P4/mmm", "property": "relaxed structure and formation energy", "method": {"name": "r²SCAN", "program": "dft", "known_error": "On alloys and other crystals with few anions or none in our tests, it missed measured formation enthalpies by 0.05 eV per atom and volumes by 1.5% on average. Its competing phases and elements may have used any of our builds. Put on one zero, their energies agreed within 0.13 meV per atom in nine of ten, but about one magnetic run in fifty ended in another state."}, "notes": ["A learned potential took the relaxation's first steps, and DFT finished it. No distortion of lower symmetry was looked for, except any that an order of spins or orbitals brings, so the crystal may be unstable against one.", "The hull is built from a list of measured and predicted phases of these elements, in the same method. Most of those were relaxed by a learned potential and then loosely by DFT, which in a few left the potential's cell as it was.", "In our tests the cohesive energies of 22 transition metals missed by 0.4 eV per atom on average, and a compound carries its elements' errors in proportion.", "The states at the Fermi level are averaged over about 0.1 eV.", "A label such as Ga1 counts that element's sites, in the structure's order.", "The formation energy is relative to double hcp La, hcp Ru and α-Ga.", "Our list of phases has no other structure of this formula, so none was compared."], "structure": {"cell": {"a": 4.291, "c": 8.18}, "sites": [["La", "1a", 0, 0, 0], ["Ru", "1b", 0, 0, 0.5], ["Ga", "2h", 0.5, 0.5, 0.1478], ["Ga", "4i", 0, 0.5, 0.3348]], "relaxed_in": "r²SCAN", "before_relaxation": {"source": "a calculated one from the Open Quantum Materials Database", "space_group": "P4/mmm", "cell": {"a": 4.322, "c": 8.218}, "sites": [["La", "1a", 0, 0, 0], ["Ru", "1b", 0, 0, 0.5], ["Ga", "2h", 0.5, 0.5, 0.147], ["Ga", "4i", 0, 0.5, 0.3338]]}}, "values": {"formation_energy_eV_per_atom": -0.464, "energy_above_hull_meV_per_atom": 75, "cohesive_energy_eV_per_atom": 3.87, "band_gap_eV": 0.0, "states_at_fermi_level_per_eV_per_atom": 0.41, "unenhanced_sommerfeld_coefficient_mJ_per_K2_per_mol_of_atoms": 0.98, "density_g_per_cm3": 7.26, "volume_Å3_per_atom": 18.83, "magnetic_order": "none", "dimensions_of_bonding": 3, "is_polar": false, "nearest_neighbours_Å": {"Ga–Ga": 2.42, "Ru–Ga": 2.54, "La–Ga": 3.27}, "neighbours": {"La": "16 Ga (8 at 3.27 and 8 at 3.48 Å)", "Ru": "8 Ga at 2.54 Å [cube]", "Ga1": "5 Ga (1 at 2.42 and 4 at 2.63 Å) and 4 La at 3.27 Å", "Ga2": "2 Ru at 2.54 Å, 7 Ga (2 at 2.63, 1 at 2.70 and 4 at 3.03 Å) and 2 La at 3.48 Å"}, "lowest_mixture_of_other_formulas": [{"formula": "LaGa3", "space_group": "C2/m", "share_of_atoms": 0.5, "formation_energy_eV_per_atom": -0.682, "structure_is_by_analogy": true}, {"formula": "RuGa3", "space_group": "P4_2/mnm", "share_of_atoms": 0.5, "formation_energy_eV_per_atom": -0.398, "structure_is_from": "the Materials Project"}], "energy_above_that_mixture_meV_per_atom": 75}, "notes_on_the_results": {"notes": ["No lower state came from starting with parallel or opposed spins."]}, "run_times": {"relaxation_and_ground_state": ["The learned potential PET-MAD, first guess at the structure, which DFT may not use (8 atoms): 14 s on 4 vCPUs (Intel Xeon).", "r²SCAN single point, 9 runs: from 8 s (8 atoms, 192 k-points, light settings) to 40 s (16 atoms, 128 k-points, spin-polarised, light settings) on 4 vCPUs (Intel Xeon), summing to 3.2 min.", "r²SCAN single point (16 atoms, 128 k-points, spin-polarised, light settings): 22 s on 16 vCPUs (Intel Xeon).", "r²SCAN relaxation (8 atoms, 294 k-points, 6 steps): 25 s on 4 vCPUs (Intel Xeon).", "r²SCAN single point with band energies (8 atoms, 294 k-points, bands at 158 k-points): 26 s on 4 vCPUs (Intel Xeon).", "Together these used 23 vCPU-minutes."]}}